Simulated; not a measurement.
{"formula": "Ba3Pb2PaO9", "space_group": "P-3m1", "property": "relaxed structure and formation energy", "method": {"name": "r²SCAN", "program": "dft", "known_error": "On compounds of Pa to Cm in our tests, with or without rVV10, it missed over 50 measured formation enthalpies by 0.07 to 0.08 eV per atom and 147 volumes by 2.2% on average. Its competing phases and elements may have used any of our builds. Put on one zero, their energies agreed within 0.13 meV per atom in nine of ten, but about one magnetic run in fifty ended in another state."}, "notes": ["A learned potential took the relaxation's first steps, and DFT finished it. No distortion of lower symmetry was looked for, except any that an order of spins or orbitals brings, so the crystal may be unstable against one.", "The values with spin–orbit coupling rest on a further run, with no atom moved. All the others leave it out. With Pa to Cm we haven't tested the coupling's effect on the formation energy against measurement, and it can differ much between functionals and between programs.", "The hull is built from a list of measured and predicted phases of these elements, in the same method. Most of those were relaxed by a learned potential and then loosely by DFT, which in a few left the potential's cell as it was.", "In our tests the cohesive energies of Th to Cm missed by up to 1 eV per atom.", "Without spin–orbit coupling, which lowers free atoms of Tl, Pb, Bi and Po, the cohesive energy is too high.", "The states at the Fermi level are averaged over about 0.1 eV.", "A label such as Ba1 counts that element's sites, in the structure's order.", "The formation energy is relative to bcc Ba, fcc Pb, tetragonal Pa and O₂ molecules.", "Our list of phases has no other structure of this formula, so none was compared.", "Few compounds of Pa have been made, so a missing competing phase is likelier than usual.", "Protactinium has no stable isotope, so this crystal is radioactive."], "structure": {"cell": {"a": 6.199, "c": 7.615}, "sites": [["Ba", "1a", 0, 0, 0], ["Ba", "2d", "1/3", "2/3", 0.3109], ["Pb", "2d", "1/3", "2/3", 0.8338], ["Pa", "1b", 0, 0, 0.5], ["O", "3e", 0.5, 0, 0], ["O", "6i", 0.1644, 0.8356, 0.6621]], "relaxed_in": "r²SCAN", "before_relaxation": {"source": "a calculated one from the Alexandria database", "space_group": "P-3m1", "cell": {"a": 6.269, "c": 7.697}, "sites": [["Ba", "1a", 0, 0, 0], ["Ba", "2d", "1/3", "2/3", 0.309], ["Pb", "2d", "1/3", "2/3", 0.8325], ["Pa", "1b", 0, 0, 0.5], ["O", "3e", 0.5, 0, 0], ["O", "6i", 0.1632, 0.8368, 0.6614]]}}, "values": {"formation_energy_eV_per_atom": -2.557, "energy_above_hull_meV_per_atom": 37, "cohesive_energy_eV_per_atom": 5.47, "band_gap_eV": 0.0, "states_at_fermi_level_per_eV_per_atom": 0.13, "unenhanced_sommerfeld_coefficient_mJ_per_K2_per_mol_of_atoms": 0.31, "density_g_per_cm3": 7.87, "volume_Å3_per_atom": 16.9, "magnetic_order": "none", "formation_energy_with_spin_orbit_eV_per_atom": -2.53, "band_gap_with_spin_orbit_eV": 0.0, "states_at_fermi_level_with_spin_orbit_per_eV_per_atom": 0.13, "dimensions_of_bonding": 3, "is_polar": false, "nearest_neighbours_Å": {"Pa–O": 2.15, "Pb–O": 2.19, "Ba–O": 2.97}, "neighbours": {"Ba1": "12 O (6 at 3.10 and 6 at 3.12 Å) [BaO₁₂ cuboctahedron]", "Ba2": "12 O (3 at 2.97, 6 at 3.11 and 3 at 3.23 Å) [BaO₁₂ cuboctahedron]", "Pb": "6 O (3 at 2.19 and 3 at 2.24 Å) [PbO₆ octahedron]", "Pa": "6 O at 2.15 Å [PaO₆ octahedron]", "O1": "2 Pb at 2.19 Å (180° apart) and 4 Ba (2 at 2.97 and 2 at 3.10 Å)", "O2": "1 Pa at 2.15 Å, 1 Pb at 2.24 Å and 4 Ba (2 at 3.11, 1 at 3.12 and 1 at 3.23 Å)"}, "shortest_distances_of_other_pairs_Å": {"Ba–Pb": 3.63, "Ba–Pa": 3.81}, "lowest_mixture_of_other_formulas": [{"formula": "Ba3Pb2O7", "space_group": "Cmcm", "share_of_atoms": 0.4, "formation_energy_eV_per_atom": -2.093, "structure_is_by_analogy": true}, {"formula": "Ba2Pa2O7", "space_group": "Imma", "share_of_atoms": 0.367, "formation_energy_eV_per_atom": -3.695, "structure_is_by_analogy": true}, {"formula": "BaPbO3", "space_group": "Imma", "share_of_atoms": 0.167, "formation_energy_eV_per_atom": -1.915, "structure_is_from": "the Materials Project"}, {"formula": "PbO", "space_group": "P4/nmm", "share_of_atoms": 0.067, "formation_energy_eV_per_atom": -1.248, "structure_is_from": "the Materials Project"}], "energy_above_that_mixture_meV_per_atom": 37}, "notes_on_the_results": {"notes": ["Through its 12 O, Ba1 shares faces with 6 Ba, 6 Pb and 2 Pa, and corners with 12 Ba. Through its 12 O, Ba2 shares faces with 6 Ba, 5 Pb and 3 Pa, and corners with 12 Ba. Through its 6 O, Pb shares faces with 8 Ba, and corners with 3 Pb (Pb–O–Pb 180°) and 3 Pa. Through its 6 O, Pa shares faces with 8 Ba, and corners with 6 Pb.", "No moments survive from a start with parallel spins.", "Its Fermi level lies about 1.3 eV above a gap of about 1.0 eV, with 1 electron between them for every 15 atoms."]}, "run_times": {"relaxation_and_ground_state": ["The learned potential PET-MAD, first guess at the structure, which DFT may not use (15 atoms): 13 s on 4 vCPUs (AMD EPYC).", "r²SCAN single point, 3 runs (15 atoms): from 13 s (100 k-points, light settings) to 30 s (36 k-points, spin-polarised) on 4 vCPUs (Intel Xeon), summing to 62 s.", "r²SCAN single point (15 atoms, 448 k-points): 13 s on 16 vCPUs (Intel Xeon).", "r²SCAN relaxation (15 atoms, 144 k-points, 6 steps): 21 s on 16 vCPUs (Intel Xeon).", "r²SCAN single point with band energies (15 atoms, 240 k-points, bands at 117 k-points): 26 s on 16 vCPUs (Intel Xeon).", "r²SCAN single point with density of states (15 atoms, 100 k-points, 800-point k-mesh for the density of states): 15 s on 16 vCPUs (Intel Xeon).", "r²SCAN+SOC single point with density of states (15 atoms, 100 k-points, 800-point k-mesh for the density of states): 63 s on 16 vCPUs (Intel Xeon).", "Together these used 42 vCPU-minutes."]}}